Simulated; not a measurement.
{"material": "amorphous Sb₃₆Se₆₄", "family": "infrared chalcogenide glasses", "design": {"base": "Se", "second": "Sb", "second_percent": 36, "third": null, "third_percent": 0, "fourth": null, "fourth_percent": 0}, "nominal_atomic_percent": {"Sb": 36.0, "Se": 64.0}, "method": "One cell of this glass. A learned potential (a NEP) made a melt of about 100 atoms at 1400 K. The DFT code then cooled it on r²SCAN+rVV10's own forces, from 1200 to 300 K at 14 K/ps under 0.3 GPa, at Γ, with large-core PAW datasets, a cutoff of 300 eV, a smearing of 0.15 eV, steps of 10 fs and a loose convergence of the electrons. It then relaxed the atoms and the volume at 0 K, with its usual datasets. One cell's values scatter about the glass's. The load was chosen to bring six trial glasses near their measured densities when a learned potential cooled them. So fast a quench leaves more disorder than a real glass has, and the composition may really crystallise or unmix. The DFT code calculated the cells in r²SCAN+rVV10 at Γ, without spin. A cell counts as relaxed if no force is over 0.15 eV/Å. A learned potential proposes how the ions follow a strain or a field, and directions in which it slides are pinned. That can leave one cell's modulus a fifth too high. The moduli are Voigt's averages, an upper bound. Neighbours are counted within 0.4 Å of the sum of their covalent radii but not across four-membered rings, and their means are over the atoms. The mean bond length averages each kind of bond's median. The formation energy is from the elements' crystals, in the same build and at the same cutoff but on their own k-meshes, with no correction. The electrons' responses are plain r²SCAN's. ε∞ and the Born charges are by perturbation theory, on a shifted 2×2×2 mesh. The spectrum is the DFT code's, of independent electrons on a 2×2×2 mesh, with the empty bands raised by HSE06's shift. Tauc's line is fitted where α is 100,000 to 400,000 per cm. The index is at 1550 nm, from that spectrum alone. The index leaves out the defects' absorption, below the Tauc gap or under 0.25 eV in r²SCAN. From that cut up to the foot of the range of Tauc's fit, or to 0.2 eV above the cut if that is higher, ε₂ is capped by a curve of Tauc's form, (1 − cut/E)², which is scaled to meet the spectrum there, so that ε₂ falls to zero with no step. That shape is a choice. The cut, and the share of ε₂ that the cap keeps, are the whole glass's. A nearly gapless cell's index can be a fifth from the others'. In plain r²SCAN this cell's gap is 1.22 eV at Γ, but 1.14 eV on the spectrum's mesh, so a gap at Γ overstates its band gap.", "check_against_measurements": "None of these values has been checked against measurements.", "atoms_in_the_cell": {"Sb": 36, "Se": 64}, "density_g_per_cm3": 4.979, "youngs_modulus_gpa": null, "mean_coordination": 2.42, "mean_bond_length_angstrom": 2.602, "formation_energy_ev_per_atom": -0.159, "static_dielectric_constant": 18.9, "refractive_index": 3.002, "tauc_gap_ev": 1.539, "bulk_modulus_gpa": null, "shear_modulus_gpa": null, "electronic_dielectric_constant": 9.032, "hse06_gap_between_levels_at_gamma_ev": 1.658, "failures": [], "structure_relaxed_by_dft": {"cubic_cell_side_angstrom": 14.655, "positions_angstrom": {"Sb": [[5.637, 10.952, 2.356], [9.014, 6.386, 3.663], [3.904, 1.198, 3.228], [5.482, 11.742, 7.558], [4.172, 1.139, 12.099], [10.545, 4.486, 13.494], [4.988, 4.66, 5.053], [5.671, 4.694, 11.212], [7.769, 1.937, 13.299], [11.674, 9.201, 3.27], [9.13, 7.086, 10.808], [9.302, 3.895, 7.012], [10.47, 14.218, 7.835], [10.337, 13.137, 11.361], [2.556, 5.705, 2.032], [2.14, 9.918, 6.384], [11.796, 10.412, 9.13], [5.408, 8.065, 9.169], [2.005, 3.713, 10.414], [12.449, 2.34, 10.942], [7.563, 1.021, 5.275], [13.542, 6.527, 10.196], [2.143, 13.261, 10.425], [0.258, 2.313, 3.648], [1.123, 13.98, 6.13], [13.46, 11.989, 12.159], [14.143, 7.045, 0.184], [2.106, 11.348, 2.637], [13.488, 12.637, 3.514], [6.37, 8.446, 5.356], [8.896, 12.292, 0.013], [10.227, 0.045, 2.934], [0.503, 4.95, 6.914], [3.786, 8.866, 14.106], [13.767, 1.807, 14.387], [7.849, 8.453, 14.104]], "Se": [[2.111, 7.002, 13.736], [14.157, 7.371, 6.44], [7.972, 13.367, 12.524], [8.623, 11.402, 4.616], [1.331, 3.43, 1.491], [13.069, 4.626, 8.545], [5.486, 1.154, 14.362], [7.99, 14.014, 1.704], [10.218, 2.211, 1.489], [10.825, 11.922, 5.326], [0.974, 13.737, 2.567], [11.643, 1.031, 13.081], [3.936, 12.58, 1.291], [0.785, 0.814, 8.263], [11.706, 6.757, 3.993], [13.678, 9.652, 0.216], [3.337, 3.603, 12.679], [7.109, 9.721, 8.086], [11.6, 9.779, 5.82], [9.471, 11.699, 9.399], [8.045, 13.683, 6.902], [5.903, 13.367, 9.552], [10.785, 7.066, 13.36], [4.546, 12.538, 11.294], [1.072, 10.657, 14.354], [7.024, 2.652, 7.205], [11.435, 6.994, 1.127], [12.397, 3.053, 1.69], [9.85, 0.694, 10.083], [10.666, 7.877, 8.954], [1.172, 10.744, 11.97], [12.061, 13.584, 1.508], [12.144, 9.822, 11.624], [3.97, 8.958, 2.115], [13.169, 12.924, 9.825], [9.374, 3.947, 4.421], [7.208, 6.104, 9.162], [6.881, 2.409, 10.885], [9.099, 9.893, 2.808], [0.484, 7.177, 2.551], [5.276, 14.504, 5.011], [1.523, 6.203, 10.145], [13.998, 3.743, 12.639], [1.789, 0.103, 12.568], [14.374, 8.455, 8.513], [6.029, 6.499, 3.526], [7.948, 9.277, 11.643], [0.146, 11.545, 6.638], [3.358, 10.663, 8.602], [2.416, 2.128, 5.166], [8.614, 7.38, 6.02], [13.286, 14.508, 5.334], [10.514, 4.115, 10.923], [4.224, 4.308, 9.097], [5.676, 7.053, 14.001], [13.633, 4.087, 5.015], [3.57, 11.531, 4.829], [3.108, 0.382, 8.688], [5.425, 3.245, 2.883], [7.954, 4.518, 13.947], [6.612, 10.867, 14.505], [2.635, 5.752, 4.643], [10.861, 1.838, 6.572], [4.515, 7.329, 6.853]]}}, "notes_on_the_results": {"why_null": "Values of youngs_modulus_gpa, bulk_modulus_gpa and shear_modulus_gpa that aren't known to be sound are left out."}, "run_times": ["melt and quench on a learned NEP in LAMMPS, and an anneal on PET-MAD-S 1.6, of which only 4 hot melts are used here, 6 runs (100 atoms): 905 to 1,521 s each on 4 vCPUs (AMD EPYC).", "r²SCAN+rVV10 dynamics in the DFT code, for one of a quench's four stages, 16 runs (100 atoms): 179 to 286 s each on one H100.", "r²SCAN+rVV10 relaxation, 4 runs (100 atoms): 198 to 259 s each on 8 vCPUs (Intel Xeon).", "r²SCAN optical spectrum and HSE06 levels in the DFT code, 4 runs (100 atoms): 306 to 359 s each on 16 vCPUs (Intel Xeon).", "r²SCAN+rVV10 elastic constants in the DFT code, with the ions' moves proposed by the learned potential PET-MAD-S 1.6, 4 runs (100 atoms): 177 to 459 s each on 16 vCPUs (AMD EPYC, Intel Xeon).", "r²SCAN response to a field in the DFT code, 4 runs (100 atoms): 21 to 33 s each on one H100.", "r²SCAN+rVV10 force constants in the DFT code, along moves proposed by the learned potential PET-MAD-S 1.6, 4 runs (100 atoms): 114 to 183 s each on 16 vCPUs (AMD EPYC)."]}